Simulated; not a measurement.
{"formula": "Y5In2Bi2", "space_group": "Cmce", "property": "dilute substitutional solute", "of": {"solute": "Sr"}, "method": {"name": "r²SCAN+rVV10 supercell, relaxed in a fixed cell and corrected for its strain", "program": "dft", "known_error": "In pure non-magnetic metals, plain r²SCAN missed 22 measured heats of solution by 0.13 eV on average and up to 0.5, 32 changes of volume by 0.6 Å³ and up to 3.8, with transition metals' the worst, and 18 bindings with a vacancy by 0.07 eV and up to 0.2, and all three heats at saturation were 0.3 to 0.7 eV too high; no compound was checked; no magnet was checked in this functional."}, "notes": ["One atom of Sr took the place of one of Y or Bi or In in a ferromagnetic supercell of 54 atoms that repeats every 11.6 Å, and the atoms were relaxed in the fixed cell. Each of four unlike sites was calculated.", "An element's sites are numbered in the order in which the structure lists them.", "The values leave out spin–orbit coupling."], "caution": "The crystal's structure or ground state is in some doubt; see the notes after the results.", "structure": {"cell": {"a": 15.693, "b": 8.171, "c": 8.174}, "sites": [["Y", "4a", 0, 0, 0], ["Y", "16g", 0.1327, 0.1689, 0.333], ["In", "8f", 0, 0.1289, 0.6284], ["Bi", "8d", 0.2053, 0, 0]], "relaxed_in": "r²SCAN+rVV10", "starting_structure": "a calculated one from the Alexandria database"}, "values": {"replaces": "Y", "site": ["Y", "16g", 0.1327, 0.1689, 0.333], "heat_of_solution_from_its_element_eV": -0.48, "chemical_potential_of_the_replaced_atom_for_that_heat_from_its_element_eV": -0.63, "heat_of_solution_at_saturation_eV": 0.28, "change_of_volume_Å3_per_solute_atom": 10.4}, "ground_state": {"method": "r²SCAN+rVV10", "program": "dft", "energy_above_hull_meV_per_atom": 0, "magnetic_order": "ferromagnetic", "kind_of_order_is_decided_in_this_method": false}, "notes_on_the_results": {"notes": ["Its heat of solution on Y2 is −0.48 eV, counted from fcc Sr (space group Fm-3m, ferromagnetic in r²SCAN+rVV10, unlike the real metal; the moments lower that metal by about 8 meV per Sr atom), so dissolving it gives off heat. That is for the growth of the host that favours the solute most, with a chemical potential, counted from the element at 0 K, of −0.63 eV for Y, in equilibrium with solid YBi from the Materials Project and solid Y₃In₅ from the Materials Project. The heat would be 0.01 eV on Y1, 2.23 eV on Bi and 2.73 eV on In, in the growth that favours each. So those differences needn't be site preferences. The Sr prefers the site of Y2 to that of Bi by 3.25 eV where the host is grown poorest in Y, the site of Y2 to that of Bi by 2.27 eV where it is poorest in Bi, and the site of Y2 to that of Bi by 2.36 eV where it is poorest in In. At saturation the heat on Y2 is 0.28 eV, with chemical potentials, counted from the elements at 0 K, of −0.72 eV for Sr and −0.59 eV for Y, in equilibrium with solid Sr₅Bi₃ from the Materials Project, solid Y₃In₅ from the Materials Project and solid YIn from the Materials Project. The higher the heat at saturation, the less dissolves.", "With the Sr on Y2, relaxing moves the nearest atoms: 3 In by 0.04 Å outwards on average; 3 Bi by 0.13 Å outwards on average; 2 Y by 0.01 Å inwards. The Sr ends 0.19 Å off the site, and as nearest neighbours has 3 Bi at 3.24 to 3.32 Å, 3 In at 3.25 to 3.41 Å and 3 Y at 3.72 to 3.79 Å. By the cell's stress and the host's bulk modulus, each atom of Sr would swell the crystal by 10.4 Å³, or 36% of a mean atom's volume. The Sr has next to no moment. It changes the crystal's net moment by −0.90 μB.", "On Y1 the Sr would change the volume by +9.2 Å³, has next to no moment, and has 4 In at 3.29 Å, 2 Bi at 3.29 Å and 8 Y at 3.70 Å. On Bi it would change the volume by +14.1 Å³, ends 0.88 Å off the site, has a moment of 0.19 μB along the host's, and has 7 Y at 3.22 to 3.76 Å and 2 Bi at 3.56 to 3.63 Å. On In it would change the volume by +15.8 Å³, ends 0.98 Å off the site, has a moment of 0.15 μB along the host's, and has 1 In at 3.08 Å and 5 Y at 3.25 to 3.58 Å.", "No site between the atoms was calculated. Each cell was relaxed again after the Sr had been pushed 0.3 Å off its place, so that no symmetry could hold it. That lowered the cell's energy by 0.05 eV for the lone Sr on Bi and 0.22 eV for the lone Sr on In, and the results above are for those forms. A lower form may still have been missed. Zero-point motion and the entropy of vibrations are left out.", "The remaining notes are on the crystal's structure and ground state.", "The magnetic order is undecided, since a rougher run with opposed spins, which are slight within the atomic spheres, ended near or below parallel spins and wasn't followed up. DFT often gives a metal weak moments that the real one lacks, so this one's may not be real."]}, "run_times": {"this_property": ["Choice of a supercell: 2 s on 16 vCPUs (AMD EPYC).", "r²SCAN+rVV10 single point, 6 runs (spin-polarised): from 98 s (18 atoms, 288 k-points) to 20 min (54 atoms, 96 k-points) on 16 vCPUs, summing to 44 min.", "r²SCAN+rVV10 single point, 3 runs (54 atoms, 96 k-points, spin-polarised): 11 to 19 min each on 32 vCPUs (Intel Xeon), summing to 44 min.", "r²SCAN+rVV10 relaxation in a fixed cell, 14 runs (54 atoms, 12 k-points, spin-polarised): from 66 s (4 steps) to 8.9 min (10 steps) on 16 vCPUs, summing to 58 min.", "Together these used 51 vCPU-hours.", "Its runs, timed or not, include those on the perfect crystal, but not any shared ones behind its elements' energies and its competing phases."]}}